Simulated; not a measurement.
{"material": "amorphous SiO₂/largely crystalline HfO₂ with an oxide layer of 75% Al and 25% Po", "family": "dipole layers between amorphous silica and largely crystalline hafnia", "design": {"dopant": "Po", "codopant": "Al", "share": 75}, "added_cations_1e14_per_cm2": {"Al": 5.44, "Po": 1.81}, "method": "Learned potentials made this structure. NEP89 quenched the two films, and PET-MAD relaxed them, and then, with every mass set to 25 u, melted the middle of the stack at 5000 K, held it at 3200 K for 4.5 ps, cooled it to 1400 K in 9 ps and then to 100 K, and relaxed it. r²SCAN at 500 eV (PAW, Γ point, dipole correction) then relaxed it for up to 12 steps, towards 0.12 eV/Å. Atoms tagged 0 stayed where the potentials put them, and those tagged 2 moved as one body. The undoped stacks' and crystalline oxides' values were calculated beforehand in the DFT code, with the same PAW files. A threshold shift is the vacuum step of a blank, which is the same stack with a layer of HfO₂, less this stack's.", "check_against_measurements": "This method missed its check: for six elements, differences between mean shifts were 0.32 V off, where 0.25 was allowed and predicting no change gives 0.44. That supports a large change's direction, and not its size. The other quantities are unchecked. Measured with Al alone, in other stacks: +40 mV for each 10¹⁴/cm² (Suarez-Segovia et al., IEEE Electron Device Letters), and +0.12 V for 0.56 nm of its oxide (Zheng et al., IEEE Transactions on Electron Devices, 2022). No measured shift was compared for Po.", "limits": "There is no silicon channel, gate metal or fixed charge, and the layer was put at the interface by hand. The potentials have no explicit long-range electrostatics. PET-MAD's energies favour large dipoles more than r²SCAN's do, so it probably exaggerates differences between layers. The slab's free faces can set its gap. The melt's height is fixed by an assumed volume for each oxide, which the added thickness mostly repeats.", "note": "This is one small glass. Its step scatters from glass to glass by 0.6 to 1.2 V, depending on the layer, so only the mean of many is a prediction. A state's shares are as the DFT code divides it among the atoms, and another division would give other shares.", "zero_of_the_shifts": "The blank only adds HfO₂ to HfO₂, which should shift nothing, yet its vacuum step lies 0.26 ± 0.05 V from that of the stack with no layer, for an unknown cause. So the zero of these shifts is unsure by about that much, and those from the blank were mostly more negative than the measured ones.", "threshold_shift_of_all_cells_V": {"mean": -0.368, "standard_error": 0.079, "cells": 126, "mean_from_the_stack_with_no_layer": -0.106}, "r2SCAN": {"vacuum_step_hafnia_less_silica_eV": -1.433, "slab_gap_eV": 1.338, "highest_filled_state_shares": {"O": 0.95, "Si": 0.0, "Hf": 0.03, "Al": 0.02, "Po": 0.0}, "lowest_empty_state_shares": {"O": 0.49, "Si": 0.02, "Hf": 0.0, "Al": 0.0, "Po": 0.48}, "threshold_shift_V": -0.422, "largest_force_left_eV_per_angstrom": 0.093, "dopants": {"Al": {"effective_coordination_number": 4.07, "oxygen_bond_angstrom": 1.772, "share_of_its_oxygens_on_Si": 0.57, "share_of_its_oxygens_on_Hf": 0.29}, "Po": {"effective_coordination_number": 3.74, "oxygen_bond_angstrom": 2.118, "share_of_its_oxygens_on_Si": 0.5, "share_of_its_oxygens_on_Hf": 0.3}}, "Si_O_Si_bridges": 39, "oxygens_on_one_Si": 18, "O_O_bonds": 0}, "structure_from_the_learned_potentials": {"cell_angstrom": [10.5, 10.5, 29.0], "elements": "O O O O O O O O O O Si O O Si O Si O Si Si Si O O Si O Si Si O O O O O O O O O Si Si Si Si O O O O Si Si Si Si O O O O O O Si O Si Si Si O Si Si O O O Si O O O O O O O Hf O O Hf O O O Hf Hf O Hf O Hf Hf Hf Hf O Hf O O Hf O O O Hf Hf Hf O O O O O O O O O O O O Hf Hf O Hf Hf O O O Hf O O Hf O O O O O Hf O O O O O O Hf O O Hf O O O O Hf Al O O O O Al O O O Al Po O Al O Al O O O Po Al O", "tags": "000000101001100110010111001110000001011111110011010100101011101010111111111211222211112211212122112222211112221211221211111121212122122122112222111111111111111111111", "positions_angstrom": [[5.554, 1.892, 6.273], [6.562, 4.452, 5.765], [10.26, 9.547, 7.711], [0.335, 1.472, 8.83], [4.855, 10.169, 7.638], [3.696, 0.195, 5.297], [10.005, 3.756, 11.72], [0.95, 10.071, 5.384], [1.889, 9.355, 12.613], [6.982, 8.707, 7.739], [5.445, 3.518, 6.568], [2.845, 5.301, 15.016], [5.295, 1.722, 11.257], [2.313, 3.588, 6.201], [0.058, 5.784, 7.976], [3.456, 6.872, 9.331], [0.051, 6.355, 12.886], [0.138, 5.9, 6.362], [1.889, 1.726, 8.433], [0.868, 10.227, 11.775], [4.656, 7.613, 8.543], [2.82, 5.498, 8.64], [2.067, 4.108, 14.325], [8.025, 3.75, 9.64], [2.177, 0.62, 5.757], [10.296, 10.442, 9.039], [8.421, 5.609, 11.332], [1.466, 0.179, 15.978], [7.508, 3.158, 12.083], [8.821, 9.131, 5.68], [3.919, 3.954, 6.11], [5.776, 3.847, 8.158], [0.394, 7.495, 6.012], [2.238, 0.575, 7.366], [6.264, 9.827, 5.497], [5.692, 0.058, 11.309], [7.304, 8.705, 6.125], [5.96, 2.88, 12.296], [1.281, 6.051, 9.031], [10.368, 6.144, 15.642], [8.84, 0.039, 9.737], [6.125, 5.642, 10.006], [0.835, 9.874, 10.175], [5.259, 5.778, 11.363], [7.601, 5.665, 6.208], [6.919, 4.729, 8.962], [8.532, 9.917, 11.226], [4.639, 9.852, 12.23], [7.612, 5.646, 7.83], [3.887, 6.486, 10.865], [9.173, 5.46, 5.761], [8.253, 8.363, 11.052], [2.057, 3.175, 7.749], [10.387, 9.056, 6.168], [9.8, 10.199, 12.209], [5.102, 0.3, 6.154], [10.198, 4.606, 16.082], [5.566, 8.991, 8.504], [0.841, 5.476, 10.451], [0.527, 9.397, 16.002], [8.506, 4.034, 11.177], [7.103, 7.134, 5.671], [6.073, 6.768, 12.347], [1.957, 2.213, 5.335], [0.4, 5.12, 11.959], [1.336, 4.87, 5.851], [5.748, 9.707, 9.929], [1.729, 4.412, 12.691], [5.056, 4.242, 11.941], [1.951, 7.56, 9.27], [2.885, 1.664, 9.698], [7.214, 0.138, 11.857], [4.978, 8.264, 18.331], [1.328, 1.461, 20.104], [2.512, 6.322, 17.851], [1.305, 7.09, 22.17], [4.051, 9.237, 16.802], [8.283, 4.722, 19.798], [8.304, 5.724, 23.646], [10.055, 4.425, 23.275], [4.807, 1.841, 22.173], [4.807, 5.721, 23.642], [10.159, 5.187, 19.545], [8.29, 1.472, 20.1], [1.379, 2.606, 18.373], [8.278, 8.214, 17.906], [6.553, 9.674, 23.272], [6.558, 4.428, 23.273], [3.045, 3.762, 17.926], [6.734, 0.166, 19.565], [6.553, 8.201, 21.88], [6.322, 4.409, 17.604], [1.304, 1.839, 22.175], [1.3, 6.609, 20.094], [1.304, 8.53, 23.696], [8.303, 0.472, 23.65], [1.143, 7.848, 18.438], [9.962, 0.363, 19.518], [10.053, 9.675, 23.273], [3.056, 2.95, 21.889], [10.055, 2.951, 21.887], [8.302, 8.53, 23.692], [4.808, 3.281, 23.7], [1.556, 8.159, 16.418], [3.008, 8.517, 18.93], [4.66, 6.713, 19.93], [6.9, 7.165, 18.948], [4.801, 0.472, 23.645], [10.055, 8.201, 21.883], [3.055, 8.202, 21.883], [10.073, 9.28, 17.39], [8.304, 7.089, 22.168], [3.018, 5.294, 19.5], [9.748, 6.908, 18.591], [4.804, 7.089, 22.169], [3.056, 4.425, 23.275], [0.968, 9.458, 19.715], [1.306, 5.72, 23.644], [8.486, 9.435, 19.577], [6.408, 5.334, 19.552], [1.344, 4.04, 19.873], [4.753, 4.166, 19.728], [3.18, 7.03, 15.928], [6.24, 5.369, 14.805], [8.306, 3.282, 23.7], [0.154, 4.324, 17.658], [10.052, 5.672, 21.688], [8.204, 7.26, 13.731], [8.305, 1.838, 22.175], [5.72, 2.35, 13.76], [1.304, 3.279, 23.703], [3.047, 0.423, 21.689], [7.68, 6.909, 16.367], [3.055, 5.674, 21.689], [10.05, 0.423, 21.69], [2.859, 10.322, 19.69], [4.804, 8.529, 23.696], [6.552, 0.423, 21.689], [4.87, 2.981, 17.91], [5.575, 1.724, 19.214], [1.302, 0.47, 23.647], [6.556, 5.673, 21.686], [6.558, 2.952, 21.886], [3.053, 9.676, 23.274], [9.901, 7.176, 14.306], [8.666, 4.163, 15.952], [10.254, 1.568, 18.021], [4.918, 9.752, 19.856], [6.652, 9.51, 17.81], [7.835, 7.037, 12.019], [5.019, 6.882, 16.716], [4.449, 1.812, 16.314], [3.811, 7.882, 14.233], [3.244, 0.233, 16.375], [6.273, 7.349, 14.761], [1.281, 1.339, 12.018], [4.337, 1.821, 14.589], [2.841, 1.014, 18.089], [7.257, 5.082, 16.238], [0.736, 3.702, 15.156], [3.686, 0.21, 14.553], [10.204, 8.842, 14.759], [2.791, 2.541, 11.562], [3.449, 9.39, 13.398], [3.011, 2.819, 13.982]]}, "structure_after_r2SCAN": {"cell_angstrom": [10.5, 10.5, 29.0], "elements": "O O O O O O O O O O Si O O Si O Si O Si Si Si O O Si O Si Si O O O O O O O O O Si Si Si Si O O O O Si Si Si Si O O O O O O Si O Si Si Si O Si Si O O O Si O O O O O O O Hf O O Hf O O O Hf Hf O Hf O Hf Hf Hf Hf O Hf O O Hf O O O Hf Hf Hf O O O O O O O O O O O O Hf Hf O Hf Hf O O O Hf O O Hf O O O O O Hf O O O O O O Hf O O Hf O O O O Hf Al O O O O Al O O O Al Po O Al O Al O O O Po Al O", "tags": "000000101001100110010111001110000001011111110011010100101011101010111111111211222211112211212122112222211112221211221211111121212122122122112222111111111111111111111", "positions_angstrom": [[5.554, 1.892, 6.273], [6.562, 4.452, 5.765], [10.26, 9.547, 7.711], [0.335, 1.472, 8.83], [4.855, 10.169, 7.638], [3.696, 0.195, 5.297], [9.955, 3.615, 11.682], [0.95, 10.071, 5.384], [1.946, 9.137, 12.536], [6.982, 8.707, 7.739], [5.445, 3.518, 6.568], [2.715, 5.082, 15.038], [5.194, 1.569, 11.378], [2.313, 3.588, 6.201], [0.058, 5.784, 7.976], [3.453, 6.846, 9.327], [0.04, 6.162, 12.931], [0.138, 5.9, 6.362], [1.889, 1.726, 8.433], [0.911, 10.052, 11.76], [4.656, 7.613, 8.543], [2.818, 5.489, 8.608], [1.965, 3.867, 14.36], [7.999, 3.728, 9.648], [2.177, 0.62, 5.757], [10.296, 10.442, 9.039], [8.37, 5.492, 11.46], [1.397, -0.123, 16.077], [7.434, 3.026, 12.085], [8.821, 9.131, 5.68], [3.919, 3.954, 6.11], [5.776, 3.847, 8.158], [0.394, 7.495, 6.012], [2.238, 0.575, 7.366], [6.264, 9.827, 5.497], [5.701, -0.08, 11.385], [7.304, 8.705, 6.125], [5.894, 2.77, 12.368], [1.28, 6.0, 9.053], [10.249, 5.84, 15.685], [8.854, -0.054, 9.774], [6.128, 5.605, 10.035], [0.866, 9.854, 10.141], [5.227, 5.679, 11.376], [7.601, 5.665, 6.208], [6.919, 4.729, 8.962], [8.541, 9.802, 11.254], [4.741, 9.628, 12.344], [7.612, 5.646, 7.83], [3.873, 6.398, 10.851], [9.173, 5.46, 5.761], [8.184, 8.256, 11.143], [2.057, 3.175, 7.749], [10.387, 9.056, 6.168], [9.845, 10.035, 12.204], [5.102, 0.3, 6.154], [10.096, 4.303, 16.142], [5.566, 8.991, 8.504], [0.864, 5.341, 10.46], [0.439, 9.106, 16.085], [8.441, 3.934, 11.205], [7.103, 7.134, 5.671], [6.01, 6.623, 12.416], [1.957, 2.213, 5.335], [0.372, 4.961, 11.956], [1.336, 4.87, 5.851], [5.717, 9.669, 9.953], [1.66, 4.181, 12.713], [5.002, 4.121, 11.926], [1.93, 7.509, 9.346], [2.864, 1.702, 9.713], [7.24, 0.081, 11.862], [4.87, 7.916, 18.42], [1.227, 1.104, 20.186], [2.451, 6.014, 17.912], [1.19, 6.702, 22.265], [3.946, 8.908, 16.864], [8.178, 4.384, 19.876], [8.19, 5.337, 23.741], [9.94, 4.037, 23.37], [4.692, 1.453, 22.268], [4.692, 5.334, 23.737], [10.055, 4.838, 19.626], [8.175, 1.108, 20.194], [1.282, 2.259, 18.458], [8.18, 7.87, 18.009], [6.438, 9.286, 23.367], [6.443, 4.041, 23.368], [2.941, 3.432, 18.006], [6.62, -0.198, 19.664], [6.439, 7.813, 21.975], [6.205, 4.075, 17.669], [1.189, 1.451, 22.269], [1.202, 6.247, 20.167], [1.189, 8.142, 23.79], [8.188, 0.084, 23.744], [1.048, 7.511, 18.528], [9.852, 0.026, 19.615], [9.938, 9.288, 23.368], [2.941, 2.563, 21.983], [9.94, 2.563, 21.982], [8.187, 8.143, 23.787], [4.694, 2.894, 23.794], [1.45, 7.856, 16.506], [2.906, 8.183, 19.025], [4.547, 6.347, 20.008], [6.791, 6.816, 19.049], [4.687, 0.084, 23.74], [9.94, 7.813, 21.978], [2.94, 7.814, 21.978], [9.948, 8.954, 17.437], [8.19, 6.701, 22.262], [2.909, 4.947, 19.575], [9.647, 6.574, 18.691], [4.689, 6.702, 22.263], [2.941, 4.037, 23.37], [0.856, 9.114, 19.78], [1.191, 5.333, 23.738], [8.385, 9.08, 19.669], [6.304, 4.983, 19.645], [1.227, 3.681, 19.952], [4.644, 3.809, 19.818], [3.089, 6.786, 15.993], [6.179, 5.077, 14.835], [8.191, 2.894, 23.794], [0.068, 4.012, 17.708], [9.937, 5.285, 21.782], [8.13, 7.077, 13.833], [8.19, 1.451, 22.269], [5.623, 2.228, 13.828], [1.19, 2.891, 23.797], [2.933, 0.036, 21.783], [7.581, 6.576, 16.467], [2.94, 5.286, 21.783], [9.936, 0.035, 21.784], [2.751, 9.982, 19.778], [4.69, 8.142, 23.791], [6.437, 0.036, 21.783], [4.767, 2.648, 18.022], [5.479, 1.366, 19.292], [1.187, 0.083, 23.742], [6.442, 5.286, 21.78], [6.443, 2.564, 21.98], [2.939, 9.289, 23.368], [9.826, 6.911, 14.365], [8.566, 3.846, 16.014], [10.152, 1.241, 18.114], [4.808, 9.395, 19.944], [6.538, 9.149, 17.902], [7.761, 6.929, 12.122], [4.935, 6.576, 16.753], [4.362, 1.519, 16.383], [3.77, 7.639, 14.296], [3.176, -0.066, 16.443], [6.183, 7.05, 14.884], [1.396, 1.131, 12.089], [4.268, 1.585, 14.658], [2.772, 0.686, 18.177], [7.146, 4.76, 16.305], [0.636, 3.43, 15.174], [3.613, -0.032, 14.597], [10.19, 8.568, 14.789], [2.799, 2.407, 11.624], [3.458, 9.145, 13.426], [2.945, 2.598, 14.04]]}, "run_times": ["melt and quench of 2 cells with the learned potential PET-MAD, 64 runs (165 atoms): 3,810 to 7,407 s each on 4 vCPUs (AMD EPYC).", "r²SCAN relaxation, 127 runs (165 atoms): 298 to 1,766 s each on 16 vCPUs (AMD EPYC, Intel Xeon).", "HSE06 single point, 4 runs (165 atoms): 636 to 881 s each on 16 vCPUs (AMD EPYC, Intel Xeon)."]}